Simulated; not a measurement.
{"formula": "Y4C2BiSb", "space_group": "P-6m2", "property": "Mössbauer parameters", "of": {"nucleus": "121Sb"}, "method": {"name": "r²SCAN", "program": "dft", "known_error": "In our tests its isomer shifts missed 16 measured ones by 0.5 mm/s on average, and its quadrupole couplings missed 83 measured ones of various elements, three of them Sb's, by 10% in the median."}, "notes": ["The parameters are for atoms at rest. Velocities are for the γ ray of 37.13 keV. The coupling is eQVzz, for the ground level's tabulated quadrupole moment Q of −543 mb (Stone, IAEA, INDC(NDS)-0833, 2021).", "The isomer shift is against InSb, from the density at the nucleus by a straight line that is fitted to the measured shifts of 16 sites. In our tests that line put InSb itself at +0.47 mm/s, and not at zero. How well it ranks similar crystals hasn't been tested.", "Spin–orbit coupling is left out, which can move the gradients at and beside Bi and Sb. In our tests it moved some heavy elements' by next to nothing, and Bi's in Bi₂Se₃ by over half."], "values": {"sites": {"Sb": {"isomer_shift_mm_per_s": -0.28, "quadrupole_coupling_mm_per_s": 13.67, "Vzz_1e21_V_per_m2": -31.2, "asymmetry": 0, "Vzz_axis": "along c"}}}, "structure": {"cell": {"a": 3.696, "c": 15.194}, "sites": [["Y", "2g", 0, 0, 0.3426], ["Y", "2h", "1/3", "2/3", 0.1684], ["C", "2i", "2/3", "1/3", 0.2535], ["Bi", "1a", 0, 0, 0], ["Sb", "1d", "1/3", "2/3", 0.5]], "relaxed_in": "r²SCAN", "starting_structure": "a calculated one from the Open Quantum Materials Database"}, "ground_state": {"method": "r²SCAN", "program": "dft", "energy_above_hull_meV_per_atom": 94, "magnetic_order": "none"}, "notes_on_the_results": {"notes": ["By Löwdin's projections, Sb's valence shell holds 1.62 s and 3.66 p electrons, of which the p orbital along the axis of Vzz holds 1.41 electrons, and the two across it 1.12 each on average. These counts move charge from anions to cations, so they compare only between sites with like neighbours, and to about 0.03 electron. In our tests such counts followed large changes of a gradient, but not always those of about 10%. In a few test crystals an s electron was worth about −19 mm/s of shift, and a p electron +1."]}, "run_times": {"this_property": ["r²SCAN single point with electric field gradients (8 atoms, 2,904 k-points): 17 s on 16 vCPUs (AMD EPYC).", "r²SCAN single point with electric field gradients (8 atoms, 1,445 k-points): 28 s on 4 vCPUs (AMD EPYC).", "r²SCAN single point (8 atoms, 676 k-points): 20 s on 4 vCPUs (AMD EPYC).", "Together these used 7.7 vCPU-minutes."]}}